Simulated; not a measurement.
{"formula": "Y4N2Te2S", "space_group": "C2/m", "property": "effective masses", "method": {"name": "r²SCAN without spin–orbit coupling or phonons, as the bare bands' conductivity masses, averaged over each edge's carriers at 300 K", "program": "The DFT code and BoltzTraP2 26.3.1", "known_error": "In our tests against HSE06 with spin–orbit coupling, r²SCAN's mean masses were 8% off for the electrons of 12 semiconductors and 13% off for the holes of nine, which were mostly too light."}, "notes": ["A carrier's mass is the harmonic mean over directions.", "The distance to the next band is the least at one k-point, among the states within 0.1 eV of the edge.", "Spin–orbit coupling on its heavy atoms can change the masses markedly.", "Coordinates of k are in the reciprocal axes of the conventional cell."], "caution": "Some of these results are doubtful; see the notes after them.", "structure": {"cell": {"a": 15.262, "b": 3.979, "c": 7.216, "beta": 106.86}, "sites": [["Y", "4i", 0.2095, 0, 0.1488], ["Y", "4i", 0.454, 0, 0.2244], ["N", "4i", 0.3257, 0, 0.0124], ["Te", "4i", 0.1324, 0, 0.5354], ["S", "2a", 0, 0, 0]], "relaxed_in": "r²SCAN", "starting_structure": "a calculated one from the Alexandria database"}, "values": {"electron_mass_mₑ": 0.68, "electron_masses_by_direction_mₑ": {"along b": 0.24, "at 8° from a": 4.6, "at 8° from the normal to the ab plane": 16}, "electron_density_of_states_mass_mₑ": 2.8, "effective_density_of_conduction_states_at_300_K_per_cm3": 1.2e+20, "conduction_bottom_at": "zone-boundary point k = (1, 0, −0.5)", "distance_to_the_next_conduction_band_eV": 1.54, "hole_mass_mₑ": 0.38, "hole_masses_by_direction_mₑ": {"along b": 0.16, "at 16° from the normal to the ab plane": 1.1, "at 16° from a": 1.6}, "hole_density_of_states_mass_mₑ": 0.95, "effective_density_of_valence_states_at_300_K_per_cm3": 2.3e+19, "valence_top_at": "near k = (0.54, 0, 0.34)", "distance_to_the_next_valence_band_eV": 0.44}, "ground_state": {"method": "r²SCAN", "program": "dft", "energy_above_hull_meV_per_atom": 37, "magnetic_order": "none"}, "notes_on_the_results": {"notes": ["HSE06 puts the conduction bottom at zone-boundary point k = (1, 0, 0), so the electrons' masses may differ from these.", "The remaining notes are on the crystal's structure and ground state.", "Without spin–orbit coupling, a narrow gap in r²SCAN of a compound of Sb, Te, Hg or Tl can be too wide as well as too narrow."]}, "run_times": {"this_property": ["r²SCAN single point with band energies, 5 runs (9 atoms, 120 k-points): from 9 s (bands at 86 k-points) to 13 s (bands at 320 k-points) on 16 vCPUs (AMD EPYC), summing to 52 s.", "r²SCAN single point with band energies (9 atoms, 120 k-points, bands at 2 k-points): 10 s on 4 vCPUs (AMD EPYC).", "BoltzTraP2, band interpolation and Boltzmann transport (9 atoms, 3 bands, 580 irreducible k-points): 5 s on 4 vCPUs (AMD EPYC).", "Together these used 15 vCPU-minutes."]}}